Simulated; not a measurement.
{"formula": "Ba8Sr3CaW4O24", "space_group": "P-1", "property": "Bader charges", "method": {"name": "r²SCAN, with Bader's analysis of the density", "program": "our DFT code", "known_error": "In our tests on over 100 crystals, our DFT code's and VASP's mean charges of an element differed by 0.01 e in the median, and by about 0.3 e at most, in perchlorates, where our DFT code's match a calculation with all the electrons."}, "notes": ["A Bader charge is not an oxidation state: in a salt it's usually smaller, and in an alloy it also counts how the atoms share the space.", "Our own script averages the atoms' charges, and gives any maximum of the density on a bond between two like atoms of a non-metal or metalloid to those atoms.", "The values leave out spin–orbit coupling.", "The remaining notes are on the crystal's structure and ground state.", "In a wide-gap oxide of Ti, V, Nb, Ta, Mo or W, the gap in r²SCAN is typically 0 to 15% below the measured edge of absorption, by our tests."], "structure": {"cell": {"a": 6, "b": 10.43, "c": 10.547, "alpha": 81.01, "beta": 73.25, "gamma": 90.01}, "sites": [["Ba", "2i", 0.0595, 0.6825, 0.8781], ["Ba", "2i", 0.187, 0.0621, 0.6302], ["Ba", "2i", 0.3183, 0.4381, 0.3659], ["Ba", "2i", 0.44, 0.8069, 0.1274], ["Sr", "1a", 0, 0, 0], ["Sr", "2i", 0.2489, 0.7508, 0.501], ["Ca", "1e", 0.5, 0.5, 0], ["W", "2i", 0.1209, 0.3778, 0.7518], ["W", "2i", 0.3769, 0.1275, 0.2473], ["O", "2i", 0.0905, 0.6714, 0.34], ["O", "2i", 0.1341, 0.1755, 0.3942], ["O", "2i", 0.1045, 0.2021, 0.8454], ["O", "2i", 0.1403, 0.553, 0.6604], ["O", "2i", 0.1475, 0.5799, 0.1089], ["O", "2i", 0.1466, 0.0821, 0.1654], ["O", "2i", 0.3258, 0.427, 0.8514], ["O", "2i", 0.3791, 0.9221, 0.8969], ["O", "2i", 0.3551, 0.9519, 0.3435], ["O", "2i", 0.403, 0.3034, 0.149], ["O", "2i", 0.3824, 0.3376, 0.6114], ["O", "2i", 0.3963, 0.827, 0.6678]], "relaxed_in": "r²SCAN", "starting_structure": "a calculated one from the Materials Project"}, "values": {"mean_charges_e": {"Ba": 1.6, "Sr": 1.59, "Ca": 1.58, "W": 3.14, "O": -1.32}, "mean_basin_volumes_Å3": {"Ba": 23.6, "Sr": 15.3, "Ca": 11.2, "W": 8.5, "O": 14.3}}, "ground_state": {"method": "r²SCAN", "program": "our DFT code", "energy_above_hull_meV_per_atom": 3, "magnetic_order": "none"}, "run_times": {"this_property": ["Our DFT code, r²SCAN single point with Bader charges (40 atoms, 72 k-points): 45 s on 16 vCPUs (AMD EPYC)."]}}